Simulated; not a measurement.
{"formula": "C6H19N7O4", "space_group": "P-1", "property": "orbital make-up of the electronic states", "method": {"name": "r²SCAN+rVV10, with Löwdin's projections of the states", "program": "our DFT code", "known_error": "In our tests on 61 crystals, our DFT code and VASP agreed within 0.05 eV on a centre and 1 point on a share nine times in ten, but another choice of orbitals often changes a share by 10 to 60% of itself, and typically moves a centre by 0.1 eV, or by 0.3 for an early metal's d and 0.7 for a metal's p."}, "notes": ["Our DFT code projects the states on free atoms' orbitals, made orthogonal by Löwdin's method, and our own script averages over energy, so counts and shares are approximate.", "A shell's centre is the mean energy of the middle 80% of its filled states, over all its element's atoms, and its marks are the means around their 10% and 90% points. Its count includes its share of the bonds, so a formally empty shell has one too.", "What a shell has below the lowest energy that is counted, as in the 2s bands of N, O and F, is left out, so its count can be short.", "Energies are from the valence-band top, and states are counted down to −12 eV. A shell may have gaps between its marks, so its centre is a mean and needn't be a level. Weight in a distant band can pull a mark far out, and the centre too.", "The shares of the highest filled and the lowest empty state are means over any states that are degenerate with them. Those within 0.3 eV can differ, since a flatter band nearby can outweigh that state.", "The rest of the states lies in shells that aren't named, such as most elements' outer s, or in no orbital, as between the atoms.", "The remaining notes are on the crystal's structure and ground state.", "In a crystal of molecules, the gap in r²SCAN+rVV10 was typically 35 to 45% narrower than by G₀W₀ in our tests."], "structure": {"cell": {"a": 7.098, "b": 10.025, "c": 10.897, "alpha": 64.06, "beta": 76.13, "gamma": 66.18}, "sites": [["C", "2i", 0.0366, 0.4594, 0.1968], ["C", "2i", 0.1573, 0.7759, 0.3438], ["C", "2i", 0.1889, 0.0189, 0.1475], ["C", "2i", 0.2826, 0.776, 0.1156], ["C", "2i", 0.3426, 0.2088, 0.6686], ["C", "2i", 0.4166, 0.6748, 0.7259], ["H", "2i", 0.0607, 0.4839, 0.6363], ["H", "2i", -0.0072, 0.8336, 0.3654], ["H", "2i", 0.0554, 0.0896, 0.0859], ["H", "2i", 0.1855, 0.3674, 0.3706], ["H", "2i", 0.1656, 0.3723, 0.0486], ["H", "2i", 0.1868, 0.6521, 0.3677], ["H", "2i", 0.163, 0.0536, 0.2333], ["H", "2i", 0.2147, 0.2529, 0.8389], ["H", "2i", 0.2456, 0.7841, 0.4079], ["H", "2i", 0.2481, 0.5669, 0.8916], ["H", "2i", 0.3125, 0.2849, 0.1924], ["H", "2i", 0.2945, 0.6513, 0.1658], ["H", "2i", 0.3265, 0.0411, 0.0848], ["H", "2i", 0.2941, 0.0519, 0.8646], ["H", "2i", 0.3226, 0.7096, 0.9039], ["H", "2i", 0.3499, 0.5096, 0.6957], ["H", "2i", 0.4707, 0.132, 0.5147], ["H", "2i", 0.446, -0.018, 0.6714], ["H", "2i", 0.4957, 0.3924, 0.4358], ["O", "2i", 0.1218, 0.4394, 0.866], ["O", "2i", 0.3168, 0.3517, 0.5928], ["O", "2i", 0.327, 0.8372, 0.9907], ["O", "2i", 0.4932, 0.2243, 0.3256], ["N", "2i", 0.0628, 0.452, 0.3183], ["N", "2i", 0.1804, 0.3575, 0.1447], ["N", "2i", 0.2178, 0.8518, 0.2002], ["N", "2i", 0.2708, 0.1664, 0.8009], ["N", "2i", 0.3227, 0.6459, 0.8524], ["N", "2i", 0.4439, 0.0947, 0.6185], ["N", "2i", 0.4171, 0.5932, 0.6554]], "relaxed_in": "r²SCAN+rVV10", "starting_structure": "a measured one from the Crystallography Open Database"}, "values": {"filled_shells": {"C 2p": {"electrons_per_atom": 2.2, "centre_eV": -5.27, "lower_mark_eV": -8.1, "upper_mark_eV": -3.7}, "H 1s": {"electrons_per_atom": 0.6, "centre_eV": -6.29, "lower_mark_eV": -9.2, "upper_mark_eV": -3.0}, "O 2p": {"electrons_per_atom": 4.7, "centre_eV": -2.59, "lower_mark_eV": -6.6, "upper_mark_eV": -0.6}, "N 2p": {"electrons_per_atom": 4.0, "centre_eV": -4.62, "lower_mark_eV": -8.9, "upper_mark_eV": -0.4}}, "shares_within_0.3_eV_of_the_valence_band_top_percent": {"N 2p": 78, "O 2p": 12, "H 1s": 5, "C 2p": 3, "the rest": 1}, "shares_within_0.3_eV_of_the_conduction_band_bottom_percent": {"C 2p": 51, "O 2p": 19, "N 2p": 16, "H 1s": 6, "the rest": 9}, "shares_of_the_highest_filled_state_percent": {"N 2p": 64, "O 2p": 19, "H 1s": 8, "C 2p": 7, "the rest": 1}, "shares_of_the_lowest_empty_state_percent": {"C 2p": 50, "O 2p": 19, "N 2p": 15, "H 1s": 6, "the rest": 10}}, "ground_state": {"method": "r²SCAN+rVV10", "program": "our DFT code", "energy_above_hull_meV_per_atom": 56, "magnetic_order": "none"}, "notes_on_the_results": {"notes": ["The remaining notes are on the crystal's structure and ground state.", "Its volume ends 8% smaller than in the measured structure from which it began. The calculation leaves out thermal and zero-point expansion."]}, "run_times": {"this_property": ["Our DFT code, r²SCAN+rVV10 single point with density of states (72 atoms, 36 k-points, 378-point k-mesh for the density of states): 4.8 min on 16 vCPUs (Intel Xeon)."]}}